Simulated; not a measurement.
{"formula": "GaAlSb2", "space_group": "P-4m2", "property": "a dopant's or impurity's charge states, levels and formation energy", "of": {"defect": "interstitial Pd"}, "series": ["Guests between the atoms in GaAlSb2 (P-4m2)", "Pd between the atoms in different crystals"], "results": {"r²SCAN+rVV10": {"method": {"name": "r²SCAN+rVV10 supercell at one k-point, searched from several starting structures in PBEsol, corrected for its size, and set against HSE06's band edges, with the energies of the states that are stable or nearly so from a larger supercell of 96 atoms at four k-points", "program": "VASP 6.6.1 for the supercells and the alignment of the band edges, and our DFT code for the host's permittivities, gap in HSE06 and competing phases, with our own scripts for the search, the relaxations and the size correction", "known_error": "As it's run here, against 10 measured levels of interstitials (all in Si or Ge), this method was 0.08 eV off on average, or 7% of the gap (18% at worst), where guessing mid-gap is 27% off. Any that it didn't find in the gap (2) count as at its edge. That passed our mark. As it's run here, against 33 measured levels of 4d and 5d metals on a site (21 in Si or Ge), this method was 0.18 eV off on average, or 14% of the gap (35% at worst), and mostly too high, where guessing mid-gap is 26% off. Any that it didn't find in the gap (5) count as at its edge. That passed our mark. The tests of the method as it's run here weren't blind: the calculation, and our rules for which values count, were refined after results on those cases had been seen, though nothing was fitted to them. Formation energies were checked only for 8 interstitial 3d metals in Si, and were 0.43 eV (16%) from measured ones on average, and mostly too low.", "formation_energies": "They are VASP's, all lowered by 0.01 eV, which is our DFT code's difference from it on single points at a charge of 0, each with its own elements. That is because VASP's PAW files here are lighter."}, "values": {"host_band_gap_in_HSE06_eV": 1.09, "stable_charges": [0], "further_charges_may_be_stable": true, "transition_levels": [], "formation_energy_with_fermi_level_at_valence_band_top_eV": {"+2": 2.09, "+1": 1.79, "0": 1.72, "-1": 3.44}, "formation_energy_with_fermi_level_in_mid_gap_eV": 1.72, "growth_for_these_energies": {"favours_the_defect": "most", "chemical_potentials_from_elements_at_0_K_eV": {"Pd": -1.36}, "in_equilibrium_with": ["elemental Sb", "solid AlSb from the Materials Project", "solid PdAl from the Materials Project"]}}, "bader_charges": {"method": "Bader's partition of r²SCAN+rVV10's density in our DFT code, on VASP's structures and spins, in units of e. They are usually much smaller than formal charges.", "by_the_cell's_charge": {"0": {"guest": -0.71, "nearest_neighbours": [{"element": "Ga", "count": 1, "mean_charge": 0.41, "in_the_perfect_crystal": 0.4}, {"element": "Al", "count": 2, "mean_charge": 1.87, "in_the_perfect_crystal": 1.84}, {"element": "Sb", "count": 3, "mean_charge": -0.97, "in_the_perfect_crystal": -1.12}]}}}, "second_code": {"method": "Our DFT code repeated the stable states in r²SCAN+rVV10 as single points on VASP's structures and spins, with its own PAW files and its own energies of the elements. It then searched each for a lower electronic state, with the spin free and the atoms held. The structures, the band edges, any change in a larger supercell and any hydrogen-like estimate are taken from the first calculation, so those aren't checked.", "formation_energy_from_the_elements_in_mid_gap": {"VASP_eV": 0.37, "dft_eV": 0.36, "difference_as_percent": -2.7}, "search_by_charge": {"0": "It found no state more than 0.05 eV lower."}}}, "HSE06": {"method": {"name": "HSE06 supercell at one k-point, with the atoms relaxed from where r²SCAN+rVV10 left them after a search in PBEsol, and corrected for its size, with r²SCAN+rVV10's changes of energy in a larger supercell of 96 atoms at four k-points", "program": "Our DFT code, after the semilocal runs in VASP 6.6.1, with our own scripts for the search, the relaxations and the size correction", "known_error": "As it's run here, against 9 measured levels of interstitials (all in Si or Ge), this method was 0.13 eV off on average, or 12% of the gap (28% at worst), where guessing mid-gap is 26% off. Any that it didn't find in the gap (2) count as at its edge. That missed our pass mark, since it lacked over a fifth of the levels. It gave no value for 1 more. As it's run here, against 33 measured levels of 4d and 5d metals on a site (21 in Si or Ge), this method was 0.12 eV off on average, or 10% of the gap (32% at worst), and mostly too high, where guessing mid-gap is 26% off. Any that it didn't find in the gap (6) count as at its edge. That passed our mark. The tests of the method as it's run here weren't blind: the calculation, and our rules for which values count, were refined after results on those cases had been seen, though nothing was fitted to them."}, "values": {"host_band_gap_eV": 1.09, "stable_charges": [0], "transition_levels": []}}, "DD-RSH-CAM": {"method": {"name": "DD-RSH-CAM supercell at one k-point, with the atoms relaxed from where r²SCAN+rVV10 left them after a search in PBEsol, and corrected for its size, with r²SCAN+rVV10's changes of energy in a larger supercell of 96 atoms at four k-points", "program": "Our DFT code, after the semilocal runs in VASP 6.6.1, with our own scripts for the search, the relaxations and the size correction", "known_error": "As it's run here, against 9 measured levels of interstitials (all in Si or Ge), this method was 0.23 eV off on average, or 20% of the gap (54% at worst), and mostly too high, where guessing mid-gap is 26% off. Any that it didn't find in the gap (2) count as at its edge. That missed our pass mark, since it lacked over a fifth of the levels. It gave no value for 1 more. As it's run here, against 31 measured levels of 4d and 5d metals on a site (21 in Si or Ge), this method was 0.17 eV off on average, or 13% of the gap (32% at worst), and mostly too high, where guessing mid-gap is 25% off. Any that it didn't find in the gap (6) count as at its edge. That passed our mark. It gave no value for 2 more. The tests of the method as it's run here weren't blind: the calculation, and our rules for which values count, were refined after results on those cases had been seen, though nothing was fitted to them."}, "values": {"host_band_gap_eV": 1.16, "stable_charges": [0], "further_charges_may_be_stable": true, "transition_levels": []}}}, "agreement": "The functionals r²SCAN+rVV10, HSE06 and DD-RSH-CAM agree that this defect stays neutral, with no donor or acceptor level. Further charges may be stable in r²SCAN+rVV10 and DD-RSH-CAM. These results aren't independent: the hybrids start from r²SCAN+rVV10's structures and spins, or from each other's, and try no other charge, and r²SCAN+rVV10 takes HSE06's band edges.", "formation_energy_from_the_elements_in_mid_gap": {"about": "The guest comes from its element at 0 K, and any atom that it replaces returns to its own, so no compound limits their chemical potentials. The Fermi level is in the middle of HSE06's gap, and each method has its own lowest charge there. The elements have r²SCAN's structures and magnetic orders in each method, but for weak moments and moves worth under 0.05 eV, and any change that r²SCAN found in a larger supercell is added in each. Unless it's noted otherwise, the r²SCAN and rev-vdW-DF2 values are VASP's, shifted by our DFT code's difference from it on single points in r²SCAN. The HSE06 value comes from the same code and supercells as its levels, with no dispersion forces. The rev-vdW-DF2 value comes from single points in VASP on r²SCAN's structures and spins, at each charge within 0.5 eV of the lowest in r²SCAN. HSE06's and rev-vdW-DF2's formation energies haven't been checked against measurements. HSE06's value rests on elemental Pd, and a hybrid is poorly suited to a metal with partly filled d bands.", "r²SCAN+rVV10": {"program": "VASP, shifted towards our DFT code", "charge": 0, "energy_eV": 0.36}, "HSE06": {"program": "our DFT code", "charge": 0, "energy_eV": -0.04, "by_charge_with_fermi_level_at_valence_band_top_eV": {"0": -0.04}}, "rev-vdW-DF2": {"program": "VASP, shifted towards our DFT code", "charge": 0, "energy_eV": 0.4}, "agreement": {"on_the_sign": "too near zero to tell", "spread_eV": 0.44, "spread_as_percent_of_the_mean_size": 165}}, "explaining_quantities": {"about": "These are for the first supercell, and the charges that came out stable, except those whose energy is only an estimate. Each functional relaxes from the last one's structure, and stops once it's predicted to gain under 8 meV more (16 in r²SCAN, after its first step), so distances may be a few hundredths of an Å off its own minimum, or still the last one's. One k-point can split bonds that should be equal, by as much as 6% for a soft centre in a narrow gap, and so a splitting of that size doesn't show a real distortion. A guest's move off its site may be false too. Orbitals are Kohn–Sham ones at the supercell's one k-point, which misses the band edges, and count from that functional's own valence-band top with no correction for the cell's charge, so they aren't transition levels. The nearest atoms needn't all be bonded.", "host_band_edges_on_r²SCAN+rVV10's_structure_with_the_mean_potentials_aligned": {"r²SCAN+rVV10": {"valence_band_top_eV": 0.0, "conduction_band_bottom_eV": 0.73}, "HSE06": {"valence_band_top_eV": -0.23, "conduction_band_bottom_eV": 0.86}}, "host_static_permittivity_in_r²SCAN_principal_values": [13.6, 13.6, 13.6], "r²SCAN+rVV10": {"moments_and_shares": "within VASP's atomic spheres", "by_charge": {"0": {"no_atom_moved_in_this_functional": true, "nearest_atoms_Å": {"Al": [2.53, 2.53], "Ga": [2.54], "Sb": [2.73, 2.75, 2.75]}, "largest_move_of_a_host_atom_Å": 0.12, "the_cell's_moment_μB": 0, "highest_filled_orbital": {"eV": -0.1, "percent_on_the_guest": 7}, "lowest_empty_orbital": {"eV": 1.4, "percent_on_the_guest": 9}}}}, "HSE06": {"moments_and_shares": "Hirshfeld's and Voronoi's, in our DFT code", "by_charge": {"0": {"no_atom_moved_in_this_functional": true, "nearest_atoms_Å": {"Al": [2.53, 2.54], "Ga": [2.54], "Sb": [2.73, 2.75, 2.75]}, "largest_move_of_a_host_atom_Å": 0.12, "the_cell's_moment_μB": 0, "highest_filled_orbital": {"eV": -0.14, "percent_on_the_guest": 3}, "lowest_empty_orbital": {"eV": 1.78, "percent_on_the_guest": 5}}}}, "DD-RSH-CAM": {"moments_and_shares": "Hirshfeld's and Voronoi's, in our DFT code", "by_charge": {"+1": {"is_settled": false, "nearest_atoms_Å": {"Al": [2.53, 2.55], "Ga": [2.58], "Sb": [2.67, 2.7, 2.7]}, "largest_move_of_a_host_atom_Å": 0.15, "the_cell's_moment_μB": 1, "moment_on_the_guest_μB": 0.06, "highest_filled_orbital": {"eV": -0.04, "percent_on_the_guest": 4}, "lowest_empty_orbital": {"eV": 0.35, "percent_on_the_guest": 5}}, "0": {"nearest_atoms_Å": {"Al": [2.53, 2.53], "Ga": [2.55], "Sb": [2.73, 2.75, 2.75]}, "largest_move_of_a_host_atom_Å": 0.12, "the_cell's_moment_μB": 0, "highest_filled_orbital": {"eV": -0.14, "percent_on_the_guest": 2}, "lowest_empty_orbital": {"eV": 1.79, "percent_on_the_guest": 5}}}}}, "structure": {"host": {"relaxed_in": "r²SCAN+rVV10", "relaxed_by": "our DFT code", "cell": {"a": 4.338, "c": 6.129}, "sites": [["Ga", "1a", 0, 0, 0], ["Al", "1c", 0.5, 0.5, 0.5], ["Sb", "2g", 0, 0.5, 0.2487]], "starting_structure": "an ordered model of a disordered alloy, made by putting other elements into a structure from the Materials Project or the Crystallography Open Database and relaxing it with the learned potential PET-OMat"}, "defect_in_r²SCAN+rVV10": {"supercell_vectors_Å": [[-4.338, -8.677, -6.129], [4.338, -8.677, 6.129], [-8.677, 4.338, 6.129]], "the_16_nearest_atoms_from_the_guest_by_charge_Å": {"0": [["Al", -2.2, 0.74, -1.02], ["Al", 2.2, 0.76, -0.99], ["Ga", -0.01, -1.43, 2.1], ["Sb", 0.01, 0.79, -2.62], ["Sb", 2.27, -1.45, 0.56], ["Sb", -2.26, -1.48, 0.53], ["Ga", -0.01, 2.89, 2.03], ["Sb", 0.0, 0.75, 3.6], ["Sb", -2.19, 2.92, 0.51], ["Sb", 2.2, 2.94, 0.55], ["Al", 2.19, -3.59, -1.0], ["Ga", 0.02, -1.39, -4.09], ["Sb", 0.02, -3.52, -2.53], ["Al", -2.18, -3.61, -1.03], ["Ga", -4.37, -1.38, 2.11], ["Ga", 0.02, 3.02, -4.05]]}}}, "notes": {"on all the methods": ["Charges from +4 to −2 were calculated, in a supercell of 48 atoms whose images lie 11.5 Å apart. There, at one mean-value k-point, away from Γ, VASP relaxed 163 defect structures with PBEsol, and then, with r²SCAN+rVV10, the best at each charge that the defect held. A relaxation stops, often at its first step in the second functional, once it is predicted to gain under 4 meV more in the first or 8 meV in the second (16 after its first step), and that gain is counted. One that runs out of steps may have up to 50 meV left. The size correction (after Kumagai and Oba) uses a static permittivity of 13.6. Of the structures in PBEsol, 96 began from random places, at charges of +3, +2, +1, 0 and −1, and 28 of these came to no usable end. An earlier best structure at each such charge was also relaxed further in PBEsol, towards a tolerance of 0.2 meV. Where PBEsol left other forms near the best there, the lowest few were relaxed in r²SCAN+rVV10 too. Last, seven in PBEsol began from the best structure of a nearby charge. That stage, with its finds carried to nearby charges, lowered the first supercell's own state by 0.11 eV at +2, 0.08 eV at +1, 0.05 eV at 0 and 0.09 eV at −1. Since the first supercell's size can decide between close structures, one more of them, at a charge of 0, was relaxed in r²SCAN+rVV10 in a larger one too. No clearly lower state came of that.", "Only its likeliest places and some random ones were calculated, so a lower one may have been missed.", "A guest that takes a host atom's site, and leaves that atom between the others, can count as this defect too, but the search often misses such forms. The values aren't compared with those of the two as separate defects, which may cost less.", "Only the nearest neighbours are listed, so longer bonds may be left out.", "Every value leaves out spin–orbit coupling, which in r²SCAN+rVV10 narrows the host's gap by 0.21 eV (28%).", "The host was relaxed with its symmetry kept. On a coarser k-mesh that both codes took, VASP's gap with the supercell's PAW files differs from our DFT code's in HSE06 by +0.032 eV (+2.9%), and in DD-RSH-CAM by +0.132 eV (+11.2%). The conduction-band bottom is set by our DFT code's gap, so depths below it from VASP's cells would change by as much against VASP's own.", "DD-RSH-CAM's share of exact exchange comes from the electronic permittivity in r²SCAN, and wasn't made self-consistent. Fitted to the screening in the random-phase approximation on r²SCAN's bands, its inverse range is 1.15 Å⁻¹.", "The search can still miss a lower structure. In 91 settled defects of a random sample, twelve further random starting structures at each charge that they held lowered the least energy at some Fermi level by over 0.1 eV in 11, in r²SCAN's first supercell. The median of those falls was 0.4 eV (17% of the gap), and the largest 1.9 eV. Counting unstable charges too, 27 of 424 states fell by over 0.1 eV. This record's search had one more round than was tested there, and how often that still misses a structure wasn't measured.", "At a charge of +2, +1, 0 and −1, the search's last stage replaced its earlier state, for a gain of under 0.5 eV. That earlier state could still be the lower in a larger supercell or a hybrid.", "To scale any error here, 0.1 eV is 9.1% of this crystal's gap in HSE06. The tests and other runs of ours that the methods' notes cite mostly used earlier builds of the programs."], "on r²SCAN+rVV10": ["Aligned by the mean electrostatic potential, HSE06's valence-band top lies 0.23 eV below r²SCAN+rVV10's, and its conduction-band bottom 0.13 eV above r²SCAN+rVV10's, whose gap is 0.73 eV with the supercell's settings. Unless it is said below, a deep level stays put while those edges move, so its depth changes by that edge's shift.", "With r²SCAN+rVV10, VASP also relaxed the states that are stable or nearly so in a larger supercell, of 96 atoms whose images lie 15.0 Å apart, and corrected them likewise. That changed their energies by +0.08 eV at +2, +0.02 eV at +1 and 0.00 eV at 0. In that cell they and the perfect crystal were last relaxed with four k-points in place of one, which by itself changed their energies by up to 0.02 eV, except that a state with a trapped or a widely spread carrier kept one, and takes that change from a state without it. The results include those changes, while the structures are the first cell's. Any other charge takes the change of the nearest one that was repeated. Counting from the valence-band top, the first cell alone gave no level in the gap.", "The defect is neutral at every Fermi level, with no level in the gap. No positive state was found to be stable in the gap (though the crossing (+1/0) lies only 0.07 eV inside the valence band).", "At a charge of 0, it has 2 Al at 2.53 Å, 1 Ga at 2.54 Å and 3 Sb at 2.74 Å.", "These energies put the crystal 4 meV per atom above its competing phases of other formulas, which is within the functional's error, so it is taken as level with them, which narrows the chemical potentials' range or fixes them. From its element at 0 K, whatever else that would form, it costs 1.36 eV less.", "Where Pd has a partly filled d or f shell, its levels are less sure, since r²SCAN misplaces such a shell. At a charge of +1 the defect misses being stable only because an empty level with a wide orbital is taken to move with the valence-band top. If that level is really the defect's own, the defect may turn positive in the gap after all.", "With the Fermi level at the valence-band top, the formation energy is 4.00 eV at a charge of +4, 3.00 eV at +3 and 4.92 eV at −2. By these runs those charges are never stable, and in a larger cell the defect may not keep them.", "At a charge of +2, +1 and −1, where it isn't stable, the last carriers may be the band's own, which only so small a cell holds near the defect.", "The chemical potentials rest on energies at 0 K in r²SCAN+rVV10, by our DFT code, of the elements, the host and any competing phases, each relaxed within its symmetry and searched for lower magnetic states in small cells. Those phases were picked from lists of known and predicted crystals by earlier calculations and learned potentials' estimates, so one may have been missed. Unmeasured cells that seem to be only the host with a little of the guest weren't counted."], "on HSE06": ["Our DFT code then relaxed the perfect cell and eight of the defect's structures in HSE06, on the same lattice but without dispersion forces. The perfect cell's atoms moved by up to 0.01 Å, which gained 0.00 eV, and the defect's structures were given the same moves beforehand. The valence-band top and the gap of 1.09 eV are HSE06's by our DFT code for the crystal's own cell, whose atoms were relaxed likewise, but on a k-mesh and with its symmetry kept. That hardly changed the gap.", "At each structure's end our DFT code searched for a lower electronic state, with the net spin free. The atoms were held in that search, so it can miss a state that is lower only once they have moved. For the states that count it found none more than 0.03 eV lower.", "With r²SCAN+rVV10, VASP also relaxed the states that are stable or nearly so in a larger supercell, of 96 atoms whose images lie 15.0 Å apart, and corrected them likewise. That changed their energies by +0.08 eV at +2, +0.02 eV at +1 and 0.00 eV at 0. In that cell they and the perfect crystal were last relaxed with four k-points in place of one, which by itself changed their energies by up to 0.02 eV, except that a state with a trapped or a widely spread carrier kept one, and takes that change from a state without it. HSE06 wasn't run in that cell, and its energies at those charges are given the same changes. Any other charge takes the change of the nearest one that was repeated.", "The defect is neutral at every Fermi level, with no level found in the gap. No positive state was found to be stable in the gap (though the crossing (+1/0) lies only 0.01 eV inside the valence band). No negative state was found to be stable in the gap.", "Counting from the valence-band top, the study from r²SCAN+rVV10's energies, in the same gap, has no level in the gap.", "At a charge of 0, it has 2 Al at 2.53 Å, 1 Ga at 2.54 Å and 3 Sb at 2.74 Å.", "The defect's own relaxation in HSE06 gained 0.01 eV at +4, 0.01 eV at +3, 0.01 eV at +2, 0.01 eV at +1, 0.00 eV at 0, 0.01 eV at −1 and 0.01 eV at −2.", "Where Pd has a partly filled d or f shell, its levels are less sure, since its starting structures and spins come from semilocal functionals, and a hybrid too can misplace such a shell."], "on DD-RSH-CAM": ["Our DFT code then relaxed the perfect cell and eight of the defect's structures in DD-RSH-CAM, on the same lattice but without dispersion forces. The perfect cell's atoms moved by up to 0.02 Å, which gained 0.02 eV, and the defect's structures were given the same moves beforehand. The valence-band top and the gap of 1.16 eV are DD-RSH-CAM's by our DFT code for the crystal's own cell, whose atoms were relaxed likewise, but on a k-mesh and with its symmetry kept. That narrowed the gap by 0.01 eV. DD-RSH-CAM's share of exact exchange falls from 100% at short range to 8% at long range, which is the inverse of the crystal's electronic permittivity, and is half way between at 0.4 Å.", "A carrier is widely spread in the hybrid. In so small a cell such a hole's exchange with itself and the size correction tend to make its level too deep, and it may really be shallow. The levels beside a charge of +1 aren't settled.", "A charge of +1 isn't counted, since its last carriers are probably the band's own, which only so small a cell holds near the defect.", "At each structure's end our DFT code searched for a lower electronic state, with the net spin free. The atoms were held in that search, so it can miss a state that is lower only once they have moved. For the states that count it found none more than 0.03 eV lower.", "With r²SCAN+rVV10, VASP also relaxed the states that are stable or nearly so in a larger supercell, of 96 atoms whose images lie 15.0 Å apart, and corrected them likewise. That changed their energies by +0.08 eV at +2, +0.02 eV at +1 and 0.00 eV at 0. In that cell they and the perfect crystal were last relaxed with four k-points in place of one, which by itself changed their energies by up to 0.02 eV, except that a state with a trapped or a widely spread carrier kept one, and takes that change from a state without it. DD-RSH-CAM wasn't run in that cell, and its energies at those charges are given the same changes. Any other charge takes the change of the nearest one that was repeated.", "As the Fermi level rises through the gap, the defect's charge seems to go from +1 to 0. (+1/0) isn't settled, and came out 0.02 eV above the valence-band top and 1.14 eV below the conduction-band bottom. No negative state was found to be stable in the gap (though the crossing (0/−1) lies only 0.48 eV inside the conduction band).", "Counting from the valence-band top, the study from r²SCAN+rVV10's energies, in HSE06's gap of 1.1 eV, has no level in the gap.", "At a charge of +1, with one unpaired electron, it has 2 Al at 2.54 Å, 1 Ga at 2.58 Å and 3 Sb at 2.67 to 2.70 Å. At a charge of 0, it has 2 Al at 2.53 Å, 1 Ga at 2.55 Å and 3 Sb at 2.74 Å.", "The defect's own relaxation in DD-RSH-CAM gained 0.01 eV at +4, 0.01 eV at +3, 0.01 eV at +2, 0.01 eV at +1, 0.01 eV at 0, 0.01 eV at −1 and 0.02 eV at −2. At a charge of +1 a carrier has a wide orbital, which in so small a cell gains up to 0.14 eV too much by exchange with itself, so it may be bound that much less.", "Where Pd has a partly filled d or f shell, its levels are less sure, since its starting structures and spins come from semilocal functionals, and a hybrid too can misplace such a shell."]}, "run_times": ["HSE06 single point, with a search for lower states, in our DFT code (48 atoms): 156 s on 8 vCPUs (AMD EPYC).", "HSE06 relaxation, with a search for lower states, in our DFT code, 9 runs (48 to 49 atoms): 254 to 522 s each on 8 vCPUs (AMD EPYC, Intel Xeon).", "HSE06 band edges of the host in our DFT code, 2 runs (4 atoms): 12 to 14 s each on 16 vCPUs (Intel Xeon).", "HSE06 relaxation of the host's own cell in our DFT code (4 atoms): 20 s on 8 vCPUs (Intel Xeon).", "DD-RSH-CAM single point, with a search for lower states, in our DFT code (48 atoms): 342 s on 8 vCPUs (Intel Xeon).", "DD-RSH-CAM relaxation, with a search for lower states, in our DFT code, 9 runs (48 to 49 atoms): 171 to 668 s each on 8 vCPUs (AMD EPYC, Intel Xeon).", "DD-RSH-CAM band edges of the host in our DFT code, 2 runs (4 atoms): 16 to 21 s each on 16 vCPUs (Intel Xeon).", "DD-RSH-CAM relaxation of the host's own cell in our DFT code (4 atoms): 11 s on 8 vCPUs (AMD EPYC).", "HSE06 single point of a reference in our DFT code (1 atoms): 12 s on 8 vCPUs (AMD EPYC).", "r²SCAN+rVV10 single point, with a search for lower states, in our DFT code, 2 runs (48 to 49 atoms): 41 to 76 s each on 8 vCPUs (AMD EPYC, Intel Xeon).", "r²SCAN+rVV10 single point of a reference in our DFT code (1 atoms): 4 s on 8 vCPUs (Intel Xeon)."]}